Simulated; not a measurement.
{"formula": "Li5CmO5", "space_group": "C2/m", "property": "band gap", "method": {"name": "HSE06, without phonons or spin–orbit coupling", "program": "dft", "known_error": "We have no test on such magnets, and in our tests on four magnetic dioxides of actinides HSE06 missed the measured gap by 0.3 eV on average."}, "notes": ["The least direct gap is taken within one spin.", "HSE06's band edges were sought on its k-mesh, at points where the ground state's bands lie at or near their edges, and where its own levels pointed to a narrower gap. So a place that symmetry doesn't fix is usually taken from those bands, and is only rough.", "HSE06 with spin–orbit coupling isn't set up here for magnets.", "Coordinates of k are in the reciprocal axes of the conventional cell.", "The remaining notes are on the crystal's structure and ground state.", "Nearly all the compounds of Cm from which the hull is built are copies of like elements' compounds, so a missing competing phase is likelier than usual.", "A partly filled 5f shell has several states in r²SCAN, and a calculation can end in one that is up to 0.1 eV per atom above the lowest, with another gap and another ranking of the magnetic orders.", "The ground state's moments on curium are the spins alone, without the orbital moments that spin–orbit coupling brings. The real moments on curium, and their order, may be quite different, or they may vanish.", "r²SCAN can choose the wrong magnetic order in a metal."], "caution": "The crystal's structure or ground state is in some doubt; see the notes after the results.", "structure": {"cell": {"a": 9.882, "b": 4.357, "c": 5.998, "beta": 112}, "sites": [["Li", "2a", 0, 0, 0], ["Li", "4i", 0.2906, 0, 0.1672], ["Li", "4i", 0.3159, 0, 0.6355], ["Cm", "2c", 0, 0, 0.5], ["O", "2d", 0, 0.5, 0.5], ["O", "4i", 0.1493, 0, 0.3168], ["O", "4i", 0.1727, 0, 0.8249]], "relaxed_in": "r²SCAN", "starting_structure": "a guess, made by putting other elements into another crystal's structure, with its cell estimated from like compounds, by learned potentials and a fit to DFT's volumes"}, "values": {"band_gap_eV": 0.46, "gap_type": "indirect", "valence_top_at": "Γ", "conduction_bottom_at": "zone-boundary point k = (0.5, 0.5, −0.5)", "least_direct_gap_eV": 0.66, "least_direct_gap_at": "near k = (0.77, 0, −0.39)", "band_gap_with_spin_orbit_eV": null}, "ground_state": {"method": "r²SCAN", "program": "dft", "energy_above_hull_meV_per_atom": 33, "band_gap_eV": 0.0, "band_gap_with_spin_orbit_eV": 0.0, "magnetic_order": "ferromagnetic"}, "notes_on_the_results": {"notes": ["Both edges belong to the majority spin.", "The remaining notes are on the crystal's structure and ground state.", "r²SCAN puts the filled 5f levels of curium too high and the empty ones too low, which can close a gap, and then makes its magnetic order unreliable. Such salts are usually insulators, so the real crystal may well have a gap."]}, "run_times": {"this_property": ["HSE06 single point with band energies, 3 runs (11 atoms, 135 k-points, spin-polarised): from 7.5 min (bands at 10 k-points) to 9.3 min (bands at 9 k-points) on 16 vCPUs (Intel Xeon), summing to 25 min.", "PBEsol+U single point, 6 runs (11 atoms, 30 k-points, spin-polarised): 5 to 7 s each on 4 vCPUs (Intel Xeon), summing to 36 s.", "PBEsol+U search for the lowest filling of the orbitals (11 atoms, 30 k-points, spin-polarised, light settings): 39 s on 4 vCPUs (Intel Xeon).", "HSE06 single point (11 atoms, 135 k-points, spin-polarised): 1.8 min on 16 vCPUs (Intel Xeon).", "Together these used 7.2 vCPU-hours."]}}